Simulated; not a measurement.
{"formula": "Zr(PO4)F", "space_group": "C2/c", "property": "point defect", "of": {"defect": "interstitial H"}, "method": {"name": "DD-RSH-CAM supercell at one k-point, with the atoms held where r²SCAN left them after a search in PBEsol, and corrected for its size", "program": "VASP 6.6.1, with our DFT code for the band gap and the permittivities, and pydefect 0.10.1 for the correction", "known_error": "Hydrogen's levels were 0.13 eV from measured ones on average in eight semiconductors, though in wide gaps it came out deep where a shallow state is also seen."}, "notes": ["Charges from +1 to −1 were calculated, in a supercell of 70 atoms whose images lie 10.7 Å apart. There, at one mean-value k-point, away from Γ, VASP relaxed eleven defect structures with PBEsol, and then, with r²SCAN, the best at each charge that the defect held. A relaxation stops, often at its first step in the second functional, once it is predicted to gain under 4 meV more in the first or 8 meV in the second, and that gain is counted. One that runs out of steps may have up to 50 meV left. The size correction (after Kumagai and Oba) uses a static permittivity of 7.9 to 10.6 by axis.", "VASP then ran DD-RSH-CAM on four of the defect's structures and on the perfect cell, with the atoms held. Those are the states that were stable in r²SCAN or might become so, and the hybrid hasn't tested any other charge. The valence-band top is the perfect cell's highest level, moved by r²SCAN's step from its k-point to the true top, and the gap of 8.7 eV is DD-RSH-CAM's by our DFT code. DD-RSH-CAM's share of exact exchange falls from 100% at short range to 34% at long range, which is the inverse of the crystal's electronic permittivity, and is half way between at 0.4 Å. Where a band edge is made of d levels whose shell isn't full, DD-RSH-CAM's gap can be far too wide: by 1 to 3 eV in the monoxides from MnO to NiO (Liu et al., 2020, J. Phys.: Condens. Matter 32, 015502). In our tests it is 0.7 eV too wide in TiO₂, whose shell is empty, and in LiCoO₂, whose cobalt has no moment, it is 6.5 eV where HSE06 gives 4.2.", "Only its likeliest places were calculated, so a lower one may have been missed. Only the nearest neighbours are listed, so longer bonds may be left out.", "The remaining notes are on the crystal's structure and ground state.", "The gap in r²SCAN is typically 20 to 30% too narrow, by our tests."], "structure": {"cell": {"a": 7.717, "b": 7.373, "c": 7.715, "beta": 117.81}, "sites": [["Zr", "4c", 0.25, 0.25, 0], ["P", "4e", 0, 0.1303, 0.25], ["O", "8f", 0.0978, 0.2494, 0.1585], ["O", "8f", 0.1553, 0.0084, 0.408], ["F", "4e", 0, 0.6632, 0.25]], "relaxed_in": "r²SCAN", "starting_structure": "a guess, made by putting other elements into another crystal's structure, and relaxing or resizing it with learned potentials"}, "values": {"host_band_gap_eV": 8.68, "stable_charges": [1, -1], "transition_levels": [{"charges": "+1/-1", "above_valence_band_eV": 6.15, "below_conduction_band_eV": 2.53}]}, "ground_state": {"method": "r²SCAN", "program": "our DFT code", "energy_above_hull_meV_per_atom": 7, "magnetic_order": "none"}, "notes_on_the_results": {"notes": ["As the Fermi level rises through the gap, the defect's charge goes from +1 to −1. (+1/−1) lies 6.15 eV above the valence-band top and 2.53 eV below the conduction-band bottom. It takes more than one electron at once (negative U), and there the charge 0 lies 0.69 eV higher.", "Counting from the valence-band top, the study from r²SCAN's energies, in HSE06's gap of 6.1 eV, has (+1/−1) at 4.26 eV. That puts (+1/−1) 1.87 eV below HSE06's conduction-band bottom.", "At a charge of +1, it has 1 O at 1.02 Å. At a charge of −1, it has 2 Zr at 1.98 Å, 1 F at 2.16 Å and 3 O at 2.39 Å, and one F atom has moved 0.9 Å away from it."]}, "run_times": {"this_property": ["Our DFT code, r²SCAN DFPT permittivity and Born charges with their ground state (14 atoms, 45 k-points, further k-points of its own for the field's response): 13 s on 16 vCPUs (AMD EPYC).", "Our DFT code, RPA@r²SCAN dielectric matrix at one q-point with its ground state (14 atoms, 3 k-points, 810 empty bands, 150 eV screening cutoff): 14 s on 16 vCPUs (Intel Xeon).", "Our DFT code, DD-RSH-CAM single point (14 atoms, 45 k-points): 51 s on 16 vCPUs (Intel Xeon).", "Our DFT code, DD-RSH-CAM's screened stand-in single point with band energies (14 atoms, 45 k-points, bands at 5 k-points): 2.2 min on 16 vCPUs (Intel Xeon).", "Our DFT code, r²SCAN single point (14 atoms, 45 k-points): 8 s on 4 vCPUs (Intel Xeon).", "Our DFT code, HSE06 single point with band energies (14 atoms, 45 k-points, bands at 5 k-points): 53 s on 16 vCPUs (Intel Xeon).", "Our DFT code, r²SCAN single point with band energies (14 atoms, 96 k-points, bands at 4 k-points): 11 s on 4 vCPUs (Intel Xeon).", "Our DFT code, r²SCAN DFPT Γ-point phonons, permittivity and Born charges with their ground state (14 atoms, 45 k-points, further k-points of its own for the field's response): 35 s on 16 vCPUs (Intel Xeon).", "pydefect, finite-size charge corrections, 18 runs: 2 to 4 s each on 4 vCPUs, summing to 47 s.", "Its runs, timed or not, include those on the perfect crystal, and the semilocal search for the defect's structures."]}}